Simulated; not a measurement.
{"formula": "BaPtAuSn2", "space_group": "P4/nmm", "property": "optical response and colour of a metal", "method": {"name": "r²SCAN", "program": "dft", "known_error": "In our tests on 21 metals, its reflectance near 633 nm missed the measured one by 4 percentage points in the median, but by 19 to 28 in copper, TiN and AuAl₂, and in an earlier test by 38 in VN."}, "notes": ["The spectrum is that of independent particles, without local fields or spin–orbit coupling. The free electrons' damping isn't calculated, but taken as 0.1 eV. The transitions between bands are smeared by 0.1 eV, and their lifetimes, which would smooth peaks and dips, are left out.", "A reflectance is a flat surface's at normal incidence, and the colour is that of its mirror reflection in daylight. They and ε are means over polarisations. The film is free-standing and has that mean ε, and the sunlight is AM1.5G. The sphere is far smaller than the wavelength, and a value for a range is a mean over photon energy.", "r²SCAN puts the filled d bands of Au too high, so any transitions from them begin too low, in a true metal by some tenths of an eV.", "The lowest plasmon is taken as the first energy at which ε₁ rises through zero with an ε₂ under 2, or under 5 if that zero is sharp. The strongest peak of energy loss can lie far higher. Over 8 eV ε₁ often grazes zero, so the plasmon can be many eV wide, and another zero could have counted. Its energy hasn't been tested against measurement."], "structure": {"origin_choice": 2, "cell": {"a": 4.823, "c": 10.806}, "sites": [["Ba", "2c", 0.25, 0.25, 0.2468], ["Pt", "2c", 0.25, 0.25, 0.6168], ["Au", "2a", 0.75, 0.25, 0], ["Sn", "2b", 0.75, 0.25, 0.5], ["Sn", "2c", 0.25, 0.25, 0.8653]], "relaxed_in": "r²SCAN", "starting_structure": "a calculated one from the Open Quantum Materials Database"}, "values": {"unscreened_plasma_energy_of_free_electrons_eV": 4.71, "least_unscreened_plasma_energy_over_polarisations_eV": 3.76, "polarisation_of_plasmon_and_onset": "across c", "lowest_plasmon_eV": 11.16, "interband_onset_eV": null, "reflectance_percent": {"450 nm": 46, "550 nm": 58, "633 nm": 65, "650 nm": 65}, "permittivity_at_633_nm": {"ε1": -9.4, "ε2": 15}, "interband_ε2": {"0.5 eV": 42, "0.75 eV": 28, "1 eV": 23, "1.25 eV": 24, "1.5 eV": 22, "2 eV": 14, "3 eV": 6.5, "5 eV": 7.1}, "plasmonic_quality_−ε1/ε2_at_633_nm": 0.61, "colour_CIELAB": {"L*": 81, "a*": -1, "b*": 12, "C*": 12}, "sunlight_absorbed_by_an_opaque_piece_percent": 39, "daylight_through_a_10_nm_film_percent": 34, "width_of_hyperbolic_range_eV": 0.0, "absorption_of_a_small_sphere_in_water_um2_per_um3": {"400 to 700 nm": 27, "700 to 1350 nm": 5.9}, "mean_interband_ε2_from_800_to_2500_nm": 26}, "ground_state": {"method": "r²SCAN", "program": "dft", "energy_above_hull_meV_per_atom": 0, "magnetic_order": "none"}, "notes_on_the_results": {"notes": ["The free electrons' plasma energy is 4.71 eV (5.1 across c and 3.8 along c). The plasmon is given for light polarised across c, where the crystal conducts best. That polarisation's ε₁ first rises through zero at 3.56 eV, but with an ε₂ of 6.1 that is too damped to count as a plasmon. The lowest zero that is sharp, or has little loss, is the plasmon at 11.16 eV.", "Up to 8 eV, the mean ε₂ of the transitions between bands has a local peak of 7.5 at 4.4 eV. For light polarised across c, the ε₂ of the transitions between bands is already over 1 at 0.3 eV, the lowest energy that is looked at, so no onset is given. A clear window, in which it stays under 1 just above the plasmon, is looked for only where the plasmon lies under 5 eV.", "At 633 nm, depending on the polarisation, it reflects 63% across c and 69% along c, a contrast of 6 points.", "The absorption of a small sphere of it in water has no strong, clear peak between 0.5 and 5 eV, but rises to 56 μm² per μm³ by 5 eV. The sphere's plasmon needs ε₁ near −3.5 and a small ε₂.", "From 2.82 eV to 3.55 eV, ε₁ is negative for one polarisation and positive for another, and that is the widest of several such stretches. But to count as hyperbolic it has to be larger in size than ε₂ in both, and no such range is 0.05 eV wide. Within that stretch it comes nearest at 3.14 eV, where ε is −2.5 + 6.5i across c and 2.2 + 5.8i along c."]}, "run_times": {"this_property": ["r²SCAN single point with independent-particle optics (10 atoms, 256 k-points, 128-point k-mesh for the optics, 168 bands, k·p interpolation between the k-points): 2.0 min on 4 vCPUs (AMD EPYC)."]}}